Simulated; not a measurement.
{"formula": "KAgNpS3", "space_group": "Cmcm", "property": "dielectric response", "method": {"name": "r²SCAN finite displacements for the vibrations and the Born charges, by forces and Berry phases, and HSE06 perturbation theory for the electronic permittivity, at 0 K, in its magnetic order", "program": "dft", "known_error": "In our tests of this method on magnetic insulators in which HSE06 gave a value, most of them with a U, the electronic permittivity was typically 5% from the measured one (12 crystals, whose mean errors reached 10%), and the static one typically 7% (15, many measured at room temperature, whose mean errors reached 21%)."}, "notes": ["Perturbation theory here doesn't take r²SCAN with spin, so the electronic permittivity is HSE06's, on the same structure.", "The indices and the reflectance, at normal incidence, hold well below the gap and above the vibrations, and the polarisability is by Clausius and Mossotti's relation. A single permittivity is a mean over directions, and the single index and the reflectance follow from the mean electronic permittivity. The principal indices are listed lowest first, and the birefringence is their spread.", "Tensors have x along a and y in the plane of a and b, and a Born tensor is that of the atom at its site's listed position, with a row for each direction of the field. An element's sites are numbered in the structure's order.", "The listed frequencies are harmonic, at Γ and transverse, with each degenerate set given once. Stability away from Γ wasn't calculated.", "The values leave out spin–orbit coupling.", "The remaining notes are on the crystal's structure and ground state.", "A partly filled 5f shell has several states in r²SCAN, and a calculation can end in one that is up to 0.1 eV per atom above the lowest, with another gap and another ranking of the magnetic orders.", "The ground state's moments on neptunium are the spins alone, without the orbital moments that spin–orbit coupling brings. The real moments on neptunium, and their order, may be quite different, or they may vanish.", "r²SCAN puts the filled 5f levels of neptunium too high and the empty ones too low, so the real gap may be much wider than r²SCAN's.", "With spin–orbit coupling a gap in r²SCAN is usually too narrow, so it needn't be nearer the real one than the gap without.", "r²SCAN can choose the wrong magnetic order, or give one to a crystal that really has none."], "caution": "Some of these results are doubtful; see the notes after them.", "values": {"static_permittivity": 12.0, "electronic_permittivity": 5.41, "ionic_permittivity": 6.56, "refractive_index": 2.33, "principal_refractive_indices": [1.953, 2.488, 2.495], "birefringence": 0.542, "reflectance_below_the_gap": 0.159, "electronic_polarisability_Å3_per_formula_unit": 21.5, "static_permittivity_tensor": [[14.3, 0, 0], [0, 6.81, 0], [0, 0, 14.8]], "electronic_permittivity_tensor": [[6.19, 0, 0], [0, 3.81, 0], [0, 0, 6.23]], "born_charges_e": [{"site": "K", "mean": 1.35, "tensor": [[1.09, 0, 0], [0, 1.73, 0], [0, 0, 1.22]]}, {"site": "Ag", "mean": 0.25, "tensor": [[0.34, 0, 0], [0, 0.26, 0], [0, 0, 0.16]]}, {"site": "Np", "mean": 4.3, "tensor": [[6.04, 0, 0], [0, 1.64, 0.11], [0, -0.19, 5.22]]}, {"site": "S1", "mean": -2.03, "tensor": [[-1.31, 0, 0], [0, -0.82, 0], [0, 0, -3.96]]}, {"site": "S2", "mean": -1.94, "tensor": [[-3.08, 0, 0], [0, -1.4, 0.04], [0, 0.28, -1.32]]}], "infrared_active_frequencies_cm-1": [52, 64, 67, 77, 88, 111, 113, 122, 188, 211, 227, 232, 236, 237, 269, 284], "permittivity_that_each_adds": [0.16, 0.77, 0.07, 0.05, 0.17, 0.32, 0.24, 0.44, 2.49, 1.06, 0.53, 0.01, 0.17, 0.01, 0.08, 0.0], "other_optical_frequencies_cm-1": [47, 58, 64, 73, 88, 93, 115, 184, 187, 190, 210, 214, 232, 233, 278, 283, 294], "highest_polar_longitudinal_frequency_cm-1": 293}, "structure": {"cell": {"a": 4.104, "b": 14.027, "c": 10.491}, "sites": [["K", "4c", 0, 0.2612, 0.25], ["Ag", "4c", 0, 0.5465, 0.25], ["Np", "4a", 0, 0, 0], ["S", "4c", 0, 0.9382, 0.25], ["S", "8f", 0, 0.3743, 0.5404]], "relaxed_in": "r²SCAN", "starting_structure": "a measured one from the Crystallography Open Database"}, "ground_state": {"method": "r²SCAN", "program": "dft", "energy_above_hull_meV_per_atom": 0, "magnetic_order": "ferromagnetic", "kind_of_order_is_decided_in_this_method": false}, "notes_on_the_results": {"notes": ["Of the 6.56 that the ions add to the mean permittivity, 2.49 comes from the vibration at 188 cm⁻¹ (kinetic energy 79% S and 20% Np), 1.06 from that at 211 cm⁻¹ (76% S and 18% Np) and 0.77 from that at 64 cm⁻¹ (91% K). The lowest vibration that adds 0.1 or more is at 52 cm⁻¹ (78% Np and 22% S), and adds 0.16. The polar vibrations' mean frequency, weighted by what each adds and taken over inverse squares, is 117 cm⁻¹.", "The lowest optical vibration's kinetic energy is 78% Ag and 14% S, and the highest one's 96% S.", "Where the gap without exact exchange is narrow or closed, as it is here, HSE06's electronic permittivity can be far off.", "The structure's symmetry forbids piezoelectricity.", "For comparison, the crystal was relaxed again and calculated wholly in PBEsol, with a U of 4 eV on Np. Its volume there is 3.2% smaller. Its gap on the k-mesh is then 1.14 eV. That gives a mean electronic permittivity of 6.38 and a static one of 13.4, with the lowest vibration at 50 cm⁻¹. That relaxation, and any run in PBEsol with phonons or Berry phases, count in this record's times, but not in its values.", "The remaining notes are on the crystal's structure and ground state.", "The magnetic order is undecided, since the lowest states are too close to rank with confidence."]}, "run_times": {"this_property": ["r²SCAN finite-difference Γ-point phonons with their ground state (12 atoms, 96 k-points, spin-polarised): 13 min on 16 vCPUs (Intel Xeon).", "r²SCAN single point with Berry-phase polarisation, 16 runs (12 atoms, 324 k-points, spin-polarised): 2.3 to 9.8 min each on 16 vCPUs, summing to 88 min.", "HSE06 single point (12 atoms, 48 k-points, spin-polarised): 6.3 min on 16 vCPUs (AMD EPYC).", "HSE06 DFPT permittivity and Born charges with their ground state (12 atoms, 48 k-points, spin-polarised): 32 min on 32 vCPUs (AMD EPYC).", "PBEsol+U single point, 5 runs (12 atoms, spin-polarised): from 11 s (24 k-points, light settings) to 55 s (144 k-points) on 4 vCPUs (AMD EPYC), summing to 2.4 min.", "PBEsol+U search for the lowest filling of the orbitals, 2 runs (12 atoms, spin-polarised, light settings): 14 s (12 k-points) and 2.6 min (10 k-points) on 4 vCPUs (AMD EPYC).", "PBEsol+U relaxation (12 atoms, 48 k-points, spin-polarised, 7 steps): 2.5 min on 4 vCPUs (AMD EPYC).", "PBEsol+U single point with band energies, 2 runs (12 atoms, 144 k-points, spin-polarised): 22 s (bands at 52 k-points) and 30 s (bands at 27 k-points) on 16 vCPUs (AMD EPYC).", "PBEsol+U DFPT Γ-point phonons, permittivity and Born charges with their ground state (12 atoms, 96 k-points, 96-point k-mesh for the field's response in a reduced basis, spin-polarised): 19 min on 16 vCPUs (AMD EPYC).", "Together these used 51 vCPU-hours."]}}